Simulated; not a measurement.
{"material": "β-AlGaO₃/β-Al₁.₅In₀.₂₅Ga₀.₂₅O₃ on β-Al₁.₅In₀.₂₅Ga₀.₂₅O₃(001)", "family": "junctions of β-Ga₂O₃'s alloys", "design": {"substrate": "beta-Al1.5In0.25Ga0.25O3", "face": "001", "first": "beta-AlGaO3", "second": "beta-Al1.5In0.25Ga0.25O3"}, "junction": "β-AlGaO₃/β-Al₁.₅In₀.₂₅Ga₀.₂₅O₃ on β-Al₁.₅In₀.₂₅Ga₀.₂₅O₃(001)", "structure": "β-gallia", "substrate": "β-Al₁.₅In₀.₂₅Ga₀.₂₅O₃", "face": "(001)", "method": {"program": "dft", "version": "0.2.0 for most permittivities and relaxations of superlattices", "settings": "PAW at 520 eV. Each layer is relaxed in r²SCAN as a strained bulk crystal. Its band edges are those of a dielectric-dependent hybrid, which is PBE0 with its share of exact exchange set once to the inverse of the layer's electronic permittivity in r²SCAN. r²SCAN adds the shifts from a finer k-mesh and from spin–orbit coupling. The potentials at the atoms of an r²SCAN superlattice line up the two layers, whose middles are held while the interfaces relax, and the barriers are the mean of its two interfaces'."}, "check_against_measurements": {"summary": "The barrier for electrons was compared with 10 measured junctions of β-(Al,Ga)₂O₃ on β-Ga₂O₃ (Bhuiyan et al., 2020, 2021 and 2023; Wakabayashi et al., 2018), each a valence offset from photoemission plus measured gaps, with up to 52% Al, which was rounded to eighths. Its mean error was 0.07 eV in a value and 0.12 eV in a change between two junctions, but nine of the ten come from one laboratory and are uncertain by 0.15 to 0.2 eV, and four are on (100), which isn't offered here since its calculated value depends by up to 0.2 eV on where the alloy's cell is cut. The barrier for holes, on which the type of alignment rests, failed its check, and the face's effect, alloys with In or more Al, other substrates and the gaps are unchecked.", "properties": {"barrier for electrons": {"bar": "met", "least_change_taken_as_resolved": "0.2 eV"}}, "failed": {"barrier for holes": "an error in a change of 0.133 eV, against a bar of 0.06 and 0.125 for predicting no change"}}, "warnings": "An alloy is one small ordered cell, the interfaces are undoped, and the atoms don't vibrate. Whether a layer could be grown, or would relax its strain, separate or take another structure, is untested.", "definitions": "The barrier for electrons is the second layer's conduction edge less the first's, and that for holes is the first's valence edge less the second's. Of the four methods, the last is the result, and the only one that the check against measurements speaks of. The substrate only sets the lattice in the plane. Strain is positive under tension, against a lattice that in an alloy is interpolated linearly between calculated ones.", "barriers_from_the_first_layer_into_the_second_eV": {"r²SCAN": {"electrons": -0.038, "holes": 0.026}, "HSE06": {"electrons": -0.093, "holes": 0.026}, "dielectric-dependent hybrid": {"electrons": -0.055, "holes": 0.122}, "that hybrid with spin–orbit coupling": {"electrons": -0.055, "holes": 0.122}}, "calculated_alignment": "between straddling and staggered, as one barrier is under 0.1 eV", "layers": [{"material": "β-AlGaO₃", "is_an_ordered_model_of_an_alloy": true, "strains_along_the_cell_vectors_in_the_plane_percent": [0.58, 0.5], "principal_strains_in_the_plane_percent": [0.5, 0.58], "strain_along_the_growth_percent": -0.5, "mean_bonds_A": {"Al–O": 1.936, "Ga–O in tetrahedra": 1.845}, "electronic_permittivity_r2scan": 3.35, "share_of_exact_exchange": 0.299, "orbitals_of_the_edges_r2scan": {"valence": {"O 2p": 0.981, "Ga 4p": 0.008}, "conduction": {"O 2s": 0.309, "O 2p": 0.057, "Al 3s": 0.2, "Ga 4s": 0.427, "Ga 4p": 0.006}}, "gap_eV": {"r²SCAN": 3.886, "HSE06": 5.028, "dielectric-dependent hybrid": 6.274, "that hybrid with spin–orbit coupling": 6.274}, "structure_before_relaxing_A": {"symbols": ["O", "O", "O", "O", "O", "O", "O", "O", "O", "O", "O", "O", "Al", "Al", "Al", "Al", "Ga", "Ga", "Ga", "Ga"], "cell": [[12.101, 0.0, 0.0], [0.0, 2.989, 0.0], [-1.371008, 0.0, 5.527985]], "positions": [[1.845854, 0.0, 0.608078], [7.896354, 1.4945, 0.608078], [5.649747, 0.0, 1.420692], [11.700247, 1.4945, 1.420692], [9.408397, 0.0, 2.415729], [3.357897, 1.4945, 2.415729], [1.321596, 0.0, 3.112255], [7.372096, 1.4945, 3.112255], [5.080245, 0.0, 4.107293], [-0.970255, 1.4945, 4.107293], [8.884138, 0.0, 4.919906], [2.833638, 1.4945, 4.919906], [7.556164, 0.0, 1.735787], [1.505664, 1.4945, 1.735787], [3.173829, 0.0, 3.792198], [9.224329, 1.4945, 3.792198], [10.730853, 0.0, 1.133237], [4.680353, 1.4945, 1.133237], [-0.000861, 0.0, 4.394748], [6.049639, 1.4945, 4.394748]]}, "structure_after_relaxing_A": {"symbols": ["O", "O", "O", "O", "O", "O", "O", "O", "O", "O", "O", "O", "Al", "Al", "Al", "Al", "Ga", "Ga", "Ga", "Ga"], "cell": [[12.101, 0.0, 0.0], [0.0, 2.989, 0.0], [-1.419682, 0.0, 5.5182]], "positions": [[1.807195, 0.0, 0.642278], [7.857695, 1.4945, 0.642278], [5.700921, 0.0, 1.439196], [11.751421, 1.4945, 1.439196], [9.353334, 0.0, 2.412611], [3.302834, 1.4945, 2.412611], [1.327984, 0.0, 3.105589], [7.378484, 1.4945, 3.105589], [4.980397, 0.0, 4.079004], [-1.070103, 1.4945, 4.079004], [8.874123, 0.0, 4.875922], [2.823623, 1.4945, 4.875922], [7.538468, 0.0, 1.750685], [1.487968, 1.4945, 1.750685], [3.14285, 0.0, 3.767515], [9.19335, 1.4945, 3.767515], [10.725203, 0.0, 1.13606], [4.674703, 1.4945, 1.13606], [-0.043886, 0.0, 4.38214], [6.006614, 1.4945, 4.38214]]}}, {"material": "β-Al₁.₅In₀.₂₅Ga₀.₂₅O₃", "is_an_ordered_model_of_an_alloy": true, "strains_along_the_cell_vectors_in_the_plane_percent": [0.0, 0.0], "principal_strains_in_the_plane_percent": [0.0, 0.0], "strain_along_the_growth_percent": 0.29, "mean_bonds_A": {"In–O": 2.129, "Al–O": 1.949, "Al–O in tetrahedra": 1.779, "Ga–O in tetrahedra": 1.825}, "electronic_permittivity_r2scan": 3.21, "share_of_exact_exchange": 0.312, "orbitals_of_the_edges_r2scan": {"valence": {"O 2p": 0.978, "Al 3p": 0.013}, "conduction": {"O 2s": 0.276, "O 2p": 0.119, "In 5s": 0.22, "Al 3s": 0.196, "Al 3p": 0.02, "Ga 4s": 0.158, "Ga 4p": 0.006}}, "gap_eV": {"r²SCAN": 3.873, "HSE06": 4.961, "dielectric-dependent hybrid": 6.34, "that hybrid with spin–orbit coupling": 6.341}, "structure_before_relaxing_A": {"symbols": ["O", "O", "O", "O", "O", "O", "O", "O", "O", "O", "O", "O", "In", "Al", "Al", "Al", "Al", "Al", "Al", "Ga"], "cell": [[12.101, 0.0, 0.0], [0.0, 2.989, 0.0], [-1.335365, 0.0, 5.560914]], "positions": [[1.849775, 0.0, 0.611701], [7.900275, 1.4945, 0.611701], [5.658907, 0.0, 1.429155], [11.709407, 1.4945, 1.429155], [9.423972, 0.0, 2.430119], [3.373472, 1.4945, 2.430119], [1.341662, 0.0, 3.130794], [7.392162, 1.4945, 3.130794], [5.106728, 0.0, 4.131759], [-0.943772, 1.4945, 4.131759], [8.91586, 0.0, 4.949213], [2.86536, 1.4945, 4.949213], [7.567355, 0.0, 1.746127], [1.516855, 1.4945, 1.746127], [3.198279, 0.0, 3.814787], [9.248779, 1.4945, 3.814787], [10.73816, 0.0, 1.139987], [4.68766, 1.4945, 1.139987], [0.027475, 0.0, 4.420926], [6.077975, 1.4945, 4.420926]]}, "structure_after_relaxing_A": {"symbols": ["O", "O", "O", "O", "O", "O", "O", "O", "O", "O", "O", "O", "In", "Al", "Al", "Al", "Al", "Al", "Al", "Ga"], "cell": [[12.101, 0.0, 0.0], [0.0, 2.989, 0.0], [-1.314261, 0.0, 5.577168]], "positions": [[1.792854, -0.0, 0.624003], [7.976914, 1.4945, 0.45663], [5.424506, -0.0, 1.309339], [11.752637, 1.4945, 1.470615], [9.622158, -0.0, 2.54175], [3.289901, 1.4945, 2.373172], [1.326053, 0.0, 3.155406], [7.511254, 1.4945, 3.326139], [4.991334, 0.0, 4.024933], [-0.821922, 1.4945, 4.210424], [9.1577, 0.0, 5.055268], [2.860533, 1.4945, 4.886291], [7.533451, -0.0, 1.794691], [1.474768, 1.4945, 1.765177], [3.13531, 0.0, 3.745907], [9.426381, 1.4945, 3.930746], [10.841709, -0.0, 1.210328], [4.51138, 1.4945, 1.043922], [0.07608, -0.0, 4.471648], [5.984391, 1.4945, 4.375289]]}}], "superlattice": {"thicknesses_A": {"β-Al₁.₅In₀.₂₅Ga₀.₂₅O₃": 13.9, "β-AlGaO₃": 13.8}, "atoms_held": [1, 4, 7, 10, 13, 16, 19, 21, 23, 25, 26, 28, 31, 34, 37, 39, 41, 44, 46, 48, 51, 53, 54, 56, 58, 60, 63, 66, 69, 72, 75, 78, 80, 82, 85, 88, 91, 93, 95, 98], "structure_before_relaxing_A": {"symbols": ["O", "O", "O", "O", "O", "O", "O", "O", "O", "O", "O", "O", "O", "O", "O", "O", "O", "O", "O", "O", "O", "O", "O", "O", "O", "O", "O", "O", "O", "O", "In", "In", "In", "Al", "Al", "Al", "Al", "Al", "Al", "Al", "Al", "Al", "Al", "Al", "Al", "Al", "Al", "Al", "Ga", "Ga", "O", "O", "O", "O", "O", "O", "O", "O", "O", "O", "O", "O", "O", "O", "O", "O", "O", "O", "O", "O", "O", "O", "O", "O", "O", "O", "O", "O", "O", "O", "Al", "Al", "Al", "Al", "Al", "Al", "Al", "Al", "Al", "Al", "Ga", "Ga", "Ga", "Ga", "Ga", "Ga", "Ga", "Ga", "Ga", "Ga"], "cell": [[12.101, 0.0, 0.0], [0.0, 2.989, 0.0], [5.266143, 0.0, 27.73842]], "positions": [[1.792854, 0.0, 0.624003], [12.579593, 0.0, 6.201171], [11.265332, 0.0, 11.778339], [7.976914, 1.4945, 0.45663], [6.662653, 1.4945, 6.033798], [5.348392, 1.4945, 11.610966], [5.424506, 0.0, 1.309339], [4.110245, 0.0, 6.886507], [2.795984, 0.0, 12.463675], [11.752637, 1.4945, 1.470615], [10.438376, 1.4945, 7.047783], [9.124115, 1.4945, 12.624951], [9.622158, 0.0, 2.54175], [8.307897, 0.0, 8.118918], [6.993636, 0.0, 13.696086], [3.289901, 1.4945, 2.373172], [1.97564, 1.4945, 7.95034], [12.762379, 1.4945, 13.527508], [1.326053, 0.0, 3.155406], [12.112792, 0.0, 8.732574], [7.511254, 1.4945, 3.326139], [6.196993, 1.4945, 8.903307], [4.991334, 0.0, 4.024933], [3.677073, 0.0, 9.602101], [11.279078, 1.4945, 4.210424], [9.964817, 1.4945, 9.787592], [9.1577, 0.0, 5.055268], [7.843439, 0.0, 10.632436], [2.860533, 1.4945, 4.886291], [13.647272, 1.4945, 10.463459], [7.533451, 0.0, 1.794691], [6.21919, 0.0, 7.371859], [4.904929, 0.0, 12.949027], [1.474768, 1.4945, 1.765177], [12.261507, 1.4945, 7.342345], [10.947246, 1.4945, 12.919513], [3.13531, 0.0, 3.745907], [1.821049, 0.0, 9.323075], [9.426381, 1.4945, 3.930746], [8.11212, 1.4945, 9.507914], [10.841709, 0.0, 1.210328], [9.527448, 0.0, 6.787496], [8.213187, 0.0, 12.364664], [4.51138, 1.4945, 1.043922], [3.197119, 1.4945, 6.62109], [13.983858, 1.4945, 12.198258], [12.17708, 0.0, 4.471648], [10.862819, 0.0, 10.048816], [5.984391, 1.4945, 4.375289], [4.67013, 1.4945, 9.952457], [9.912702, 0.0, 17.344298], [8.49302, 0.0, 22.862498], [3.862202, 1.4945, 17.344298], [14.54352, 1.4945, 22.862498], [13.806428, 0.0, 18.141216], [12.386746, 0.0, 23.659416], [7.755928, 1.4945, 18.141216], [6.336246, 1.4945, 23.659416], [5.357841, 0.0, 19.114631], [16.039159, 0.0, 24.632831], [11.408341, 1.4945, 19.114631], [9.988659, 1.4945, 24.632831], [10.853173, 0.0, 14.289409], [9.433491, 0.0, 19.807609], [8.013809, 0.0, 25.325809], [4.802673, 1.4945, 14.289409], [15.483991, 1.4945, 19.807609], [14.064309, 1.4945, 25.325809], [14.505586, 0.0, 15.262824], [13.085904, 0.0, 20.781024], [11.666222, 0.0, 26.299224], [8.455086, 1.4945, 15.262824], [7.035404, 1.4945, 20.781024], [5.615722, 1.4945, 26.299224], [6.298312, 0.0, 16.059742], [4.87863, 0.0, 21.577942], [15.559948, 0.0, 27.096142], [12.348812, 1.4945, 16.059742], [10.92913, 1.4945, 21.577942], [9.509448, 1.4945, 27.096142], [3.542975, 0.0, 18.452705], [14.224293, 0.0, 23.970905], [9.593475, 1.4945, 18.452705], [8.173793, 1.4945, 23.970905], [12.668039, 0.0, 14.951335], [11.248357, 0.0, 20.469535], [9.828675, 0.0, 25.987735], [6.617539, 1.4945, 14.951335], [5.197857, 1.4945, 20.469535], [15.879175, 1.4945, 25.987735], [6.72971, 0.0, 17.83808], [5.310028, 0.0, 23.35628], [12.78021, 1.4945, 17.83808], [11.360528, 1.4945, 23.35628], [9.481303, 0.0, 15.56596], [8.061621, 0.0, 21.08416], [6.641939, 0.0, 26.60236], [3.430803, 1.4945, 15.56596], [14.112121, 1.4945, 21.08416], [12.692439, 1.4945, 26.60236]]}, "structure_after_relaxing_A": {"symbols": ["O", "O", "O", "O", "O", "O", "O", "O", "O", "O", "O", "O", "O", "O", "O", "O", "O", "O", "O", "O", "O", "O", "O", "O", "O", "O", "O", "O", "O", "O", "In", "In", "In", "Al", "Al", "Al", "Al", "Al", "Al", "Al", "Al", "Al", "Al", "Al", "Al", "Al", "Al", "Al", "Ga", "Ga", "O", "O", "O", "O", "O", "O", "O", "O", "O", "O", "O", "O", "O", "O", "O", "O", "O", "O", "O", "O", "O", "O", "O", "O", "O", "O", "O", "O", "O", "O", "Al", "Al", "Al", "Al", "Al", "Al", "Al", "Al", "Al", "Al", "Ga", "Ga", "Ga", "Ga", "Ga", "Ga", "Ga", "Ga", "Ga", "Ga"], "cell": [[12.101, 0.0, 0.0], [0.0, 2.989, 0.0], [5.266143, 0.0, 27.73842]], "positions": [[1.798656, -0.0, 0.672122], [12.579593, 0.0, 6.201171], [11.278469, 0.0, 11.759966], [8.032748, 1.4945, 0.429414], [6.662653, 1.4945, 6.033798], [5.322855, 1.4945, 11.604537], [5.43321, -0.0, 1.358193], [4.110245, 0.0, 6.886507], [2.75736, -0.0, 12.444996], [11.739022, 1.4945, 1.433394], [10.438376, 1.4945, 7.047783], [9.118301, 1.4945, 12.620861], [9.625567, 0.0, 2.537795], [8.307897, 0.0, 8.118918], [6.932613, 0.0, 13.629618], [3.286754, 1.4945, 2.395567], [1.97564, 1.4945, 7.95034], [12.768793, 1.4945, 13.526113], [1.319948, -0.0, 3.160156], [12.112792, 0.0, 8.732574], [7.507643, 1.4945, 3.310783], [6.196993, 1.4945, 8.903307], [4.986489, -0.0, 4.047795], [3.677073, 0.0, 9.602101], [11.280585, 1.4945, 4.205449], [9.964817, 1.4945, 9.787592], [9.1577, 0.0, 5.055268], [7.84056, 0.0, 10.623229], [2.860533, 1.4945, 4.886291], [13.637481, 1.4945, 10.451803], [7.547715, 0.0, 1.762137], [6.21919, 0.0, 7.371859], [4.833643, -0.0, 12.924139], [1.459728, 1.4945, 1.790923], [12.261507, 1.4945, 7.342345], [10.95259, 1.4945, 12.89486], [3.139172, -0.0, 3.753202], [1.821049, 0.0, 9.323075], [9.421394, 1.4945, 3.922408], [8.11212, 1.4945, 9.507914], [10.816621, 0.0, 1.178143], [9.527448, 0.0, 6.787496], [8.19809, 0.0, 12.350117], [4.525886, 1.4945, 1.087847], [3.197119, 1.4945, 6.62109], [13.960632, 1.4945, 12.182218], [12.17708, 0.0, 4.471648], [10.862845, 0.0, 10.034934], [5.984391, 1.4945, 4.375289], [4.668656, 1.4945, 9.940125], [9.944114, -0.0, 17.360784], [8.49302, 0.0, 22.862498], [3.848979, 1.4945, 17.358589], [14.54352, 1.4945, 22.862498], [13.806428, 0.0, 18.141216], [12.396979, -0.0, 23.672118], [7.755928, 1.4945, 18.141216], [6.337653, 1.4945, 23.641715], [5.357841, 0.0, 19.114631], [16.055223, -0.0, 24.654039], [11.408341, 1.4945, 19.114631], [9.979315, 1.4945, 24.625555], [10.829918, 0.0, 14.256253], [9.433491, 0.0, 19.807609], [8.001116, 0.0, 25.316108], [4.809935, 1.4945, 14.457048], [15.483991, 1.4945, 19.807609], [14.095884, 1.4945, 25.317275], [14.484208, 0.0, 15.20419], [13.085904, 0.0, 20.781024], [11.616962, -0.0, 26.276646], [8.512991, 1.4945, 15.312232], [7.035404, 1.4945, 20.781024], [5.649668, 1.4945, 26.293642], [6.359631, 0.0, 16.074766], [4.87863, 0.0, 21.577942], [15.665399, -0.0, 27.185807], [12.356094, 1.4945, 16.026428], [10.92913, 1.4945, 21.577942], [9.453819, 1.4945, 27.100675], [3.542975, 0.0, 18.452705], [14.25798, 0.0, 23.972583], [9.593475, 1.4945, 18.452705], [8.166337, 1.4945, 23.965643], [12.637884, 0.0, 14.888342], [11.248357, 0.0, 20.469535], [9.784541, -0.0, 25.986538], [6.699127, 1.4945, 14.984122], [5.197857, 1.4945, 20.469535], [15.9057, 1.4945, 26.053041], [6.737689, -0.0, 17.852917], [5.310028, 0.0, 23.35628], [12.767459, 1.4945, 17.823727], [11.360528, 1.4945, 23.35628], [9.520047, -0.0, 15.586455], [8.061621, 0.0, 21.08416], [6.65343, -0.0, 26.621088], [3.360962, 1.4945, 15.616989], [14.112121, 1.4945, 21.08416], [12.655133, 1.4945, 26.47992]]}}, "run_times": ["r²SCAN relaxation of a strained layer in the DFT code, 2 runs (20 atoms): 24 to 25 s each on 16 vCPUs (AMD EPYC).", "r²SCAN bands and permittivity of a strained layer in the DFT code, 2 runs (20 atoms): 65 to 146 s each on 16 vCPUs (AMD EPYC, Intel Xeon).", "r²SCAN, HSE06, dielectric-dependent hybrid and spin–orbit levels of a strained layer in the DFT code, 2 runs (20 atoms): 74 to 78 s each on 16 vCPUs (AMD EPYC, Intel Xeon).", "r²SCAN relaxation of the superlattice (100 atoms): 75 s on 16 vCPUs (AMD EPYC)."]}